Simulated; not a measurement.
{"formula": "CaGeWO6", "space_group": "P-31c", "property": "lattice thermal conductivity", "of": {"temperature_K": 300}, "method": {"name": "the phonons' Boltzmann equation with three-phonon, four-phonon and isotope scattering, and wave-like tunnelling between branches, on forces from r²SCAN", "program": "The DFT code, phono3py 4.13 and FourPhonon 1.3, with our own scripts for the force constants", "known_error": "In our test of r²SCAN near 300 K on 44 crystals that are bonded in three dimensions, it lay typically 13% above single crystals' measured values and 50% above polycrystals', and one in ten was off by a factor of 2."}, "notes": ["The crystal is taken as perfectly ordered, and any mixing of its elements on one kind of site, as in a solid solution, would usually lower the conductivity, and greatly if their masses differ widely.", "The conductivity is a mean over directions, for the perfect lattice as it is at 0 K, whether or not that survives to this temperature.", "The force constants were fitted to the forces in 78 randomly displaced supercells, with Born charges found by perturbation theory with r²SCAN.", "The strongest bonds set the cubic forces' share, which says little of a loosely held atom.", "The carriers' medians are weighted by the heat that each mode carries, and that of the free path needn't be the product of the other two. These medians follow whichever modes still carry the heat, so more scattering can raise them.", "The carriers' speed along a direction is only its part that way, and the figures that name no direction are of the mean.", "Branches are counted from the lowest at each wavevector.", "The phonons' mesh has 405 wavevectors, and a listed mode's share of the heat is that of all its equivalent wavevectors together. The modes nearest Γ also stand for the longer waves that the mesh misses, so their shares, and those of the lowest frequencies, depend on the mesh.", "Tunnelling between branches is in the conductivity, and is left out of the shares of the heat and of the medians.", "Wavevectors q are in the reciprocal axes of the conventional cell.", "The values leave out spin–orbit coupling.", "The remaining notes are on the crystal's structure and ground state.", "In a wide-gap oxide of Ti, V, Nb, Ta, Mo or W, the gap in r²SCAN is typically 0 to 15% below the measured edge of absorption, by our tests."], "values": {"conductivity_W_per_m_K": 5.1, "conductivity_by_axis_W_per_m_K": {"a": 6.1, "b": 6.1, "c": 3.0}, "isotopically_pure_conductivity_W_per_m_K": 5.1, "conductivity_in_100_nm_grains_W_per_m_K": 3.6, "conductivity_by_axis_within_one_100_nm_grain_W_per_m_K": {"a": 4.3, "b": 4.3, "c": 2.1}, "frequency_below_which_heat_is_carried_in_100_nm_grains_cm-1": {"50%": 72, "90%": 184}, "percent_of_heat_by_the_lowest_three_branches_in_100_nm_grains": 48, "lattice_thermal_diffusivity_mm2_per_s": 2.0, "isochoric_heat_capacity_MJ_per_m3_K": 2.47, "heat_carriers": {"median_free_path_nm": 29, "median_speed_km_per_s": 2.8, "median_lifetime_ps": 10.0, "percent_of_heat_capacity_that_carries_half_the_heat": 0.79}, "heat_carriers_along_the_best_direction": {"median_speed_km_per_s": 2.4, "median_lifetime_ps": 8.7, "percent_of_heat_capacity_that_carries_half_the_heat": 0.51}, "heat_carriers_along_the_worst_direction": {"median_speed_km_per_s": 2.3, "median_lifetime_ps": 12, "percent_of_heat_capacity_that_carries_half_the_heat": 0.41}, "frequency_below_which_heat_is_carried_cm-1": {"50%": 60, "90%": 139}, "percent_of_heat_by_frequency_cm-1": {"0 to 25": 4, "25 to 50": 29, "50 to 75": 32, "75 to 100": 13, "100 to 125": 9, "125 to 150": 5, "150 to 175": 1, "175 to 200": 1, "200 to 225": 1, "over 225": 5}, "percent_of_heat_by_branch": {"1": 19, "2": 18, "3": 21, "4": 11, "5": 5, "6": 4, "7 to 54": 22}, "modes_that_carry_the_most_heat": [{"branch": 3, "at": "q = (1/9, 0, 0)", "equivalent_wavevectors": 6, "frequency_cm-1": 57, "speed_km_per_s": 6.6, "lifetime_ps": 24, "percent_of_heat": 11.6}, {"branch": 4, "at": "q = (1/9, 0, 1/5)", "equivalent_wavevectors": 12, "frequency_cm-1": 62, "speed_km_per_s": 5.6, "lifetime_ps": 11, "percent_of_heat": 6.3}, {"branch": 2, "at": "q = (1/9, 0, 1/5)", "equivalent_wavevectors": 12, "frequency_cm-1": 33, "speed_km_per_s": 3.4, "lifetime_ps": 25, "percent_of_heat": 5.5}, {"branch": 1, "at": "q = (1/9, 0, 1/5)", "equivalent_wavevectors": 12, "frequency_cm-1": 31, "speed_km_per_s": 2.9, "lifetime_ps": 33, "percent_of_heat": 5.2}, {"branch": 2, "at": "q = (1/9, 0, 0)", "equivalent_wavevectors": 6, "frequency_cm-1": 31, "speed_km_per_s": 3.5, "lifetime_ps": 26, "percent_of_heat": 3.7}, {"branch": 3, "at": "q = (0, 0, 1/5)", "equivalent_wavevectors": 2, "frequency_cm-1": 30, "speed_km_per_s": 4.3, "lifetime_ps": 52, "percent_of_heat": 3.0}, {"branch": 1, "at": "q = (1/9, 0, 0)", "equivalent_wavevectors": 6, "frequency_cm-1": 21, "speed_km_per_s": 2.3, "lifetime_ps": 42, "percent_of_heat": 2.6}, {"branch": 5, "at": "q = (1/9, 0, 2/5)", "equivalent_wavevectors": 12, "frequency_cm-1": 72, "speed_km_per_s": 4.2, "lifetime_ps": 7.2, "percent_of_heat": 1.9}], "heat_capacity_weighted_anharmonic_linewidth_percent_of_frequency": 2.5, "cubic_forces_at_classical_thermal_displacements_percent_of_harmonic": 14, "four_phonon_percent_of_heat_carrying_phonons_scattering": 5, "tunnelling_percent_of_conductivity": 8}, "structure": {"cell": {"a": 5.062, "c": 10.021}, "sites": [["Ca", "2b", 0, 0, 0], ["Ge", "2c", "1/3", "2/3", 0.25], ["W", "2d", "2/3", "1/3", 0.25], ["O", "12i", 0.004, 0.3786, 0.1448]], "relaxed_in": "r²SCAN", "starting_structure": "a calculated one from the Alexandria database"}, "ground_state": {"method": "r²SCAN", "program": "dft", "energy_above_hull_meV_per_atom": 92, "magnetic_order": "none"}, "notes_on_the_results": {"notes": ["The conductivity would be 5% higher without four-phonon scattering, and unchanged in the relaxation-time approximation.", "Our own correction for the longest sound waves, which phono3py's mesh samples poorly, gives 15% of the conductivity.", "The grains' walls are taken to scatter every phonon. The conductivity in grains includes 0.38 W/(m K) of tunnelling, which was calculated again with the walls' scattering added to the modes' widths. The values by axis within one grain include tunnelling.", "Tunnelling isn't calculated again for the mean values without four-phonon scattering and with one isotope of each element, but is held at 0.38 W/(m K).", "By the fitted force constants, the lowest optical mode at Γ is 66 cm⁻¹, moving the atoms mostly perpendicular to c, with 54% of its kinetic energy on W, 26% on O and 21% on Ge; and the lowest mode of the waves that double the cell, at M, is 26 cm⁻¹, with 68% of its kinetic energy on W and 21% on Ca. Under 40 cm⁻¹ the fit can be off by tens of cm⁻¹, and can hide a weak instability. A mode can be low because its atoms are heavy, so these shares needn't show which atom is held most loosely.", "A separate calculation of its harmonic spectrum, by frozen waves, found no imaginary mode at its own wavevectors."]}, "run_times": {"this_property": ["Drawing of randomly displaced supercells: 2 s on 4 vCPUs (AMD EPYC).", "r²SCAN single point, 76 runs: from 8 s (54 atoms, 2×2×2 k-mesh) to 22 s (90 atoms, 2×2×2 k-mesh) on 16 vCPUs (AMD EPYC), summing to 16 min.", "r²SCAN single point, 6 runs (54 atoms, 6 k-points): 17 to 22 s each on 4 vCPUs (AMD EPYC), summing to 1.9 min.", "r²SCAN DFPT permittivity and Born charges with their ground state (18 atoms, 48 k-points, further k-points of its own for the field's response): 14 s on 16 vCPUs (AMD EPYC).", "phono3py and FourPhonon, phonon Boltzmann transport with three-phonon scattering and randomly sampled four-phonon processes, after a fit of force constants to given forces (18 atoms, 405 three-phonon q-points): 4.9 min on 16 vCPUs (AMD EPYC).", "Together these used 5.7 vCPU-hours."]}}